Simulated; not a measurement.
{"formula": "AcNiRhO6", "space_group": "P312", "property": "magnetic ground state among collinear orders", "method": {"name": "r²SCAN+U (U = 2.4 eV on Ni)", "program": "dft", "known_error": "On oxides and halides with a U in our tests, it told rightly whether a magnet has a net moment or is an antiferromagnet in 158 of 184, missed measured ordered moments by 0.3 μB on average, and gave an order to 10 of 11 that really have none."}, "notes": ["The moments are spins alone, and a site's is that within a sphere whose radius is about 0.4 of its atom's shortest bond. That holds only a third to three quarters of a 4d or 5d ion's spin.", "The values with spin–orbit coupling rest on a further run, with no atom moved and the spins started along c. All the others leave it out.", "The magnetic orders were compared without spin–orbit coupling, which is strong on Rh, and can change which is lowest."], "caution": "Some of these results are doubtful; see the notes after them.", "structure": {"cell": {"a": 5.045, "c": 5.356}, "sites": [["Ni", "1a", 0, 0, 0], ["Rh", "1c", "1/3", "2/3", 0], ["Ac", "1f", "2/3", "1/3", 0.5], ["O", "6l", 0.0405, 0.3211, 0.1989]], "relaxed_in": "r²SCAN+U (U = 2.4 eV on Ni)", "starting_structure": "a calculated one from the Alexandria database"}, "values": {"magnetic_order": "antiferromagnetic", "kind_of_order_is_decided_in_this_method": true, "net_moment_μB_per_formula_unit": 0.0, "site_moments_μB": {"Ni": [0.11, -0.11], "Rh": [0.86, -0.86], "O": [0.14, -0.14]}, "with_spin_orbit": {"sizes_of_spin_moments_μB": {"Rh": 0.85}}, "without_it_on_the_same_k_points": {"sizes_of_spin_moments_μB": {"Rh": 0.86}}, "list_of_orders": [{"order": "the ground state's order (spins opposed in none of the Rh–Rh pairs at 5.04 Å and all at 5.36 Å)", "energy_meV_per_magnetic_atom": -19.0}, {"order": "spins opposed in 2/3 of the Rh–Rh pairs at 5.04 Å and half at 5.36 Å", "energy_meV_per_magnetic_atom": -6.5}, {"order": "spins opposed in 2/3 of the Rh–Rh pairs at 5.04 Å and none at 5.36 Å", "energy_meV_per_magnetic_atom": -5.6}, {"order": "spins opposed in 2/3 of the Rh–Rh pairs at 5.04 Å and all at 5.36 Å", "energy_meV_per_magnetic_atom": -0.2}, {"order": "parallel spins", "energy_meV_per_magnetic_atom": 0}]}, "ground_state": {"method": "r²SCAN+U", "program": "dft", "energy_above_hull_meV_per_atom": 81}, "notes_on_the_results": {"notes": ["By their coarse meshes of k-points, the list's energies can be several meV off.", "Spins are parallel out to 5.04 Å, and opposed in all of the Rh–Rh pairs at 5.36 Å and in all at 7.36 Å. The spins form alternating (001) layers, 5.4 Å apart.", "This is the lowest state found from six collinear starts. The list's distances and energies, per Rh, are from rougher runs with fewer k-points, on the structure relaxed from parallel spins. With the full k-points, and relaxed only where that promised a gain, this state lies 19.0 meV per Rh below parallel spins. Relaxing this order promised next to no gain, so its structure is the one to which the parallel start relaxed. The list leaves out the state without moments, which lies at +368.", "The crystal has moments on Rh, which has no U, and in our tests on such compounds the gap in r²SCAN+U was typically a third of HSE06's."]}}